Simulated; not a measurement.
{"formula": "TmPtGe2", "space_group": "Immm", "property": "electric field gradients and quadrupole couplings", "method": {"name": "r²SCAN", "program": "our DFT code", "known_error": "These runs use's own PAW data, which differ from the ground state's."}, "notes": ["The gradients are for atoms at rest. Vzz is the tensor's principal value of largest size. A coupling is the size of eQVzz/h, for the isotope's tabulated quadrupole moment Q (Stone, IAEA, INDC(NDS)-0833, 2021). A site's number counts its element's sites in the structure's order.", "Spin–orbit coupling is left out, which can move the gradients at and beside Pt. In our tests it moved some heavy elements' by next to nothing, and Bi's in Bi₂Se₃ by over half.", "We haven't compared a gradient at Pt with measurement, so the known error doesn't cover it.", "In our tests on five metals of lanthanides with 4f in the core, each relaxed in both codes, our DFT code's and VASP's gradients at atoms other than the lanthanide and Pt differed by up to a quarter, and small ones and their asymmetries by more.", "Any hyperfine field from the 4f moments of Tm is left out.", "The remaining notes are on the crystal's structure and ground state.", "Tm is calculated as trivalent, with its 4f electrons held in the core, so their moment and levels are left out. Its PAW file is pslibrary's, regenerated with an added f projector that was set by agreement with VASP.", "The ground state's values with spin–orbit coupling are our DFT code's without it, plus the changes that VASP finds in r²SCAN, since our DFT code can't add it with our PAW files that hold 4f electrons in the core."], "caution": "Some of these results are doubtful; see the notes after them.", "values": {"sites": {"Tm1": {"Vzz_1e21_V_per_m2": null}, "Tm2": {"Vzz_1e21_V_per_m2": null}, "Pt": {"Vzz_1e21_V_per_m2": 5.44, "asymmetry": 0.71, "Vzz_axis": "towards a neighbouring Ge"}, "Ge1": {"Vzz_1e21_V_per_m2": 9.59, "asymmetry": 0.99, "isotope": "73Ge", "quadrupole_coupling_size_MHz": 45.4, "highest_NQR_line_MHz": 6.93}, "Ge2": {"Vzz_1e21_V_per_m2": 2.75, "asymmetry": 0.59, "isotope": "73Ge", "quadrupole_coupling_size_MHz": 13.0, "highest_NQR_line_MHz": 2.11}, "Ge3": {"Vzz_1e21_V_per_m2": 9.63, "asymmetry": 0.19, "isotope": "73Ge", "quadrupole_coupling_size_MHz": 45.6, "highest_NQR_line_MHz": 7.58}}}, "structure": {"cell": {"a": 4.26, "b": 8.65, "c": 16.396}, "sites": [["Tm", "4g", 0, 0.2357, 0], ["Tm", "4i", 0, 0, 0.1996], ["Pt", "8l", 0, 0.2481, 0.3529], ["Ge", "4i", 0, 0, 0.4281], ["Ge", "4j", 0.5, 0, 0.0735], ["Ge", "8l", 0, 0.3497, 0.2029]], "relaxed_in": "r²SCAN", "starting_structure": "a calculated one from the Materials Project"}, "ground_state": {"method": "r²SCAN", "program": "our DFT code", "energy_above_hull_meV_per_atom": 38, "magnetic_order_without_4f_moments": "none"}, "notes_on_the_results": {"notes": ["In 10²¹ V/m², Vzz comes out as +8.7 (asymmetry 0.23) at Tm1 and −4.64 (asymmetry 0.68) at Tm2. That isn't given as a value, since the 4f electrons are frozen as a round shell, which leaves out their own gradient.", "At Pt, a coarser mesh of k-points changes the gradient by 12%.", "By Löwdin's projections in our DFT code, Pt's d orbitals hold 8.91 electrons, and dxy + dx²−y² − (dxz + dyz)/2 − dz² is +0.05, with z along the axis of Vzz. These counts move charge from anions to cations, so they compare only between sites with like neighbours, and to about 0.03 electron. A positive imbalance makes Vzz more positive, but uneven p orbitals, which aren't counted, often outweigh it.", "The gradient at Pt is what is left of large parts that cancel.", "At Ge1, Ge2 and Ge3, a coarser mesh of k-points may change the gradient by up to a quarter, or by 0.04 × 10²¹ V/m² where it is small.", "Where the asymmetry is near 1, Vzz's sign and axis say little."]}, "run_times": {"this_property": ["Our DFT code, r²SCAN single point with electric field gradients (16 atoms, 648 k-points): 1.9 min on 4 vCPUs (Intel Xeon).", "Our DFT code, r²SCAN single point with electric field gradients on a coarser k-mesh as a check (16 atoms, 288 k-points): 98 s on 4 vCPUs (Intel Xeon).", "Our DFT code, r²SCAN single point (16 atoms, 288 k-points): 24 s on 16 vCPUs (AMD EPYC).", "Together these used 21 vCPU-minutes."]}}